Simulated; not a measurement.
{"formula": "C8H14CuN4O6", "space_group": "P2_1", "property": "effective masses", "method": {"name": "r²SCAN+rVV10 without spin–orbit coupling or phonons, as the bare bands' conductivity masses, averaged over each edge's carriers at 300 K", "program": "The DFT code and BoltzTraP2 26.3.1"}, "notes": ["A carrier's mass is the harmonic mean over directions.", "The distance to the next band is the least at one k-point, among the states within 0.1 eV of the edge.", "A density-of-states mass is that of one band with both spins which would hold as many carriers.", "The moments are held in their order, which a real crystal may have lost at 300 K. Another order, even of nearly the same energy, can halve or double a heavy mass.", "Values are capped at 50 mₑ. A heavier mass is only rough, and the interpolation's noise can make it far too light.", "Coordinates of k are in the reciprocal axes of the conventional cell.", "The remaining notes are on the crystal's structure and ground state.", "r²SCAN binds monovalent Cu in oxides too weakly against divalent Cu and the metal, by about 0.1 eV for each Cu atom in our test against measurement. So it makes Cu₂O unstable against CuO and Cu, though the real one is stable.", "Without a U, the gap in r²SCAN+rVV10 of a compound with moments on an open d shell can be several times too narrow.", "r²SCAN+rVV10 can choose the wrong magnetic order, or give one to a crystal that really has none."], "caution": "Some of these results are doubtful; see the notes after them.", "values": {"electron_mass_mₑ": "over 50", "electron_masses_by_direction_mₑ": {"along a": 28, "normal to the ab plane": "over 50", "along b": "over 50"}, "electron_density_of_states_mass_mₑ": 13, "effective_density_of_conduction_states_at_300_K_per_cm3": 1.2e+21, "conduction_bottom_at": "zone-boundary point k = (0.5, 0, −0.5)", "distance_to_the_next_conduction_band_of_its_spin_eV": 0.0, "distance_to_the_conduction_bottom_of_the_other_spin_eV": 2.1, "hole_mass_mₑ": 24, "hole_masses_by_direction_mₑ": {"at 15° from a": 11, "at 15° from the normal to the ab plane": 38, "along b": "over 50"}, "hole_density_of_states_mass_mₑ": 8.4, "effective_density_of_valence_states_at_300_K_per_cm3": 6.1e+20, "valence_top_at": "Γ", "distance_to_the_next_valence_band_of_its_spin_eV": 0.0, "distance_to_the_valence_top_of_the_other_spin_eV": 0.43}, "structure": {"cell": {"a": 4.94, "b": 18.733, "c": 6.021, "beta": 98.44}, "sites": [["Cu", "2a", 0.1844, 0.0039, 0.2435], ["C", "2a", 0.0317, 0.872, 0.0622], ["C", "2a", 0.079, 0.6184, 0.1214], ["C", "2a", 0.0669, 0.1276, 0.4948], ["C", "2a", 0.1532, 0.1351, 0.7492], ["C", "2a", 0.2013, 0.9056, 0.8975], ["C", "2a", 0.3146, 0.1424, 0.3761], ["C", "2a", 0.3368, 0.8516, 0.7636], ["C", "2a", 0.4862, 0.8866, 0.5899], ["O", "2a", 0.0237, 0.4146, 0.7818], ["O", "2a", 0.0559, 0.3104, 0.9597], ["O", "2a", 0.1629, 0.5559, 0.1126], ["O", "2a", 0.3872, 0.0926, 0.2498], ["O", "2a", 0.4379, 0.1997, 0.4035], ["O", "2a", 0.4808, 0.9525, 0.5593], ["N", "2a", 0.0489, 0.5563, 0.5701], ["N", "2a", 0.1851, 0.6725, 0.0188], ["N", "2a", 0.3773, 0.3422, 0.526], ["N", "2a", 0.39, 0.9573, 0.0236], ["H", "2a", 0.0867, 0.6685, 0.5599], ["H", "2a", 0.0905, 0.5297, 0.4307], ["H", "2a", 0.1098, 0.7231, 1.0225], ["H", "2a", 0.0548, 0.9374, 0.7835], ["H", "2a", 0.2359, 0.5628, 0.6661], ["H", "2a", 0.1814, 0.8154, 0.6782], ["H", "2a", 0.2306, 0.1891, 0.7836], ["H", "2a", 0.2487, 0.363, 0.627], ["H", "2a", 0.34, 0.6623, 0.9299], ["H", "2a", 0.3184, 0.0974, 0.8045], ["H", "2a", 0.3763, 0.2888, 0.4933], ["H", "2a", 0.4708, 0.9905, 0.9159], ["H", "2a", 0.4458, 0.4319, 0.8877], ["H", "2a", 0.4819, 0.8183, 0.8731]], "relaxed_in": "r²SCAN+rVV10", "starting_structure": "a measured one from the Crystallography Open Database"}, "ground_state": {"method": "r²SCAN+rVV10", "program": "dft", "energy_above_hull_meV_per_atom": 117, "magnetic_order": "ferromagnetic", "kind_of_order_is_decided_in_this_method": false}, "notes_on_the_results": {"notes": ["Electrons, whose edge lies at the zone-boundary point k = (0.5, 0, −0.5): 28.1 mₑ along a, 120 normal to the ab plane and 620 along b, with a harmonic mean of 65. Their density-of-states mass, that of one band with both spins which would hold as many carriers as all their valleys do, is 13.1 mₑ. At the edge's own wavevector, the next band of its spin lies 0.01 eV higher. Among the states within 0.1 eV of the edge, that vertical distance falls to zero. The other spin's edge lies about 2.10 eV higher.", "Holes, whose edge lies at Γ: 11.0 mₑ at 15° from a, 38.4 at 15° from the normal to the ab plane and 160 along b, with a harmonic mean of 24.3. Their density-of-states mass, that of one band with both spins which would hold as many carriers as all their valleys do, is 8.37 mₑ. At the edge's own wavevector, the next band of its spin lies 0.01 eV lower. Among the states within 0.1 eV of the edge, that vertical distance falls to zero. The other spin's edge lies about 0.43 eV lower.", "The gap of these bands, 1.86 eV, is well under HSE06's, 4.17, but HSE06 can overstate the gaps of such compounds, so either may be the nearer.", "The remaining notes are on the crystal's structure and ground state.", "Its volume ends 5% smaller than in the measured structure from which it began. The calculation leaves out thermal and zero-point expansion.", "The magnetic order is undecided, since the lowest states are too close to rank with confidence."], "on_the_method": {"known_error": "We have no test on magnets or on bands as narrow as its electrons' and holes', whose masses depend strongly on the functional, and whose real carriers often hop as small polarons."}}, "run_times": {"this_property": ["r²SCAN+rVV10 single point with band energies, 4 runs (66 atoms, 84 k-points, spin-polarised): from 1.8 min (bands at 42 k-points) to 8.8 min (bands at 320 k-points) on 16 vCPUs (AMD EPYC), summing to 20 min.", "BoltzTraP2, band interpolation and Boltzmann transport (66 atoms, 6 bands, 64 irreducible k-points): 3 s on 4 vCPUs (AMD EPYC).", "Together these used 5.3 vCPU-hours."]}}